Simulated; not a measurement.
{"property": "core-level binding energies and their shifts (XPS)", "surface": "hydroxylated α-Al₂O₃(0001), with 15.3 bridging OH per nm²", "species": "TiF4 (titanium tetrafluoride), adsorbed whole. Its Ti is bonded to 1 O of the surface. It accepts 4 hydrogen bonds.", "structure_from": "r²SCAN+rVV10 in our DFT code relaxed it, after a search with a learned potential. It's a structure in which the adsorbate stays whole, but not the lowest. In that functional it lies at -1.26 eV from the clean slab and the free adsorbate.", "series": ["Core levels after adsorption of compounds of Ti on hydroxylated α-Al₂O₃(0001), with 15.3 bridging OH per nm², changing the ligands", "Core levels after adsorption of the compounds MF4 on hydroxylated α-Al₂O₃(0001), with 15.3 bridging OH per nm², changing the central atom M", "Core levels after adsorption of TiF4 on hydroxylated crystalline oxides, changing the oxide", "Core levels after adsorption of TiF4 on the metals, nitrides and oxides that meet in selective deposition, changing the surface", "Core levels after adsorption of TiF4 on α-Al₂O₃(0001), changing how the surface is ended"], "slab": "The slab was cut from the bulk crystal, with 4 Al–O₃–Al layers, of which the lowest is held. Each outer Al was replaced by three H. Its back is bare and relaxed. Here its cell has 49 Al, 84 O, 21 H, Ti and 4 F in all, on 1.37 nm², which makes 0.73 of the added species per nm².", "definition": "A binding energy is the energy that takes one electron out of that atom's core shell, with the other electrons relaxed and the nuclei held, as in the main line of an X-ray photoelectron spectrum (XPS). It counts from the clean face's vacuum level, with the substrate's own lines held where they are on the clean face, as spectra are aligned in practice. A measured spectrum counts from the sample's Fermi level, and so lies several eV lower, so it's the distances between the lines here, the substrate's included, that compare with one. A shift is this line less the other, so that a positive one is a higher binding energy. Its initial-state part is the change in the depth of the shell's Kohn–Sham level without a hole, and its final-state part is the rest, which is negative where the hole is better screened. Satellites, multiplets and vibrations are left out.", "method": "Plane-wave PAW DFT in VASP 6.6.1, in r²SCAN, HSE06 and PBEsol, all on that one structure, with a cutoff of 450 eV, real-space projectors, Gaussian smearing of 0.05 eV, the Γ point, and the Coulomb kernel cut off across the vacuum. The PAW files are Al_GW, O, H, Ti_sv and F. Each energy is the difference of two self-consistent total energies, with and without the hole (ΔSCF). The hole is spherical and has no spin, and the rest of the core is frozen. The runs have no spin. The electron leaves the slab. Our own classical correction turns the thin slab, with a hole in every cell, into a thick solid with one hole. It treats the hole as a charge in a layered dielectric (after Komsa and Pasquarello, Phys. Rev. Lett. 110, 095505, 2013), whose permittivity is the slab's own answer to a field in r²SCAN. With a hole the bands' fillings are held, with few or no empty bands, so VASP's warnings of too few bands and of their order are expected. The energy is minimised until a step gains under 3 meV, or for at most 16 steps (twice, if those still gain over 30), in PBEsol from the ground state's orbitals, and then in each other functional from the last one's. That aims at the state which grows out of the ground state, though where the hole pulls an empty level down, electrons can drift into it. Charges are Bader's, from critic2, and count the hole's own. They're only a rough guide to a shift, since a hole makes its atom's basin swell, and the border between two atoms of one element moves easily. So a species' gain of Bader electrons overstates what the hole draws from the slab, most of all where its atom is bonded to the surface. A bond here is a distance within about 0.4 Å of the sum of two covalent radii.", "scale": "The calculation gives only differences, so each functional is made to match one measured line of each element, which no shift depends on: Ti 2p3/2 at 453.8 eV from the Fermi level in titanium (as given by the X-Ray Data Booklet), with HSE06 made to match r²SCAN on TiCl4 gas instead; F 1s at 694.31 eV in HF gas (as given by Beach, 1985); O 1s at 539.9 eV in H2O gas (as given by Ozaki et al., 2016); Al 2p3/2 at 72.7 eV from the Fermi level in aluminium (as given by Preobrajenski et al., 2021), with HSE06 made to match r²SCAN on AlCl3 gas instead. ", "known_errors": "Our lab check was on OH, water and small molecules on oxides, half of them on TiO₂. r²SCAN missed 14 measured shifts between two lines of one element in one sample by 0.30 eV on average, or 11% of their mean size (HSE06 by 0.31 eV and PBEsol by 0.29 eV), and by 1.1 at most, and had the right sign in 14 of the 14 of 0.2 eV or more. It missed 4 distances between lines of unlike elements by 0.34 eV on average, or 0.16% (HSE06 by 0.26 eV and PBEsol by 0.53 eV), and by 0.5 at most. That met our own marks. It had no case like this one, with such a species on this sort of substrate, so these values' errors may be larger. A transition metal's own line in a compound is less sure: r²SCAN missed 6 measured shifts of Ti, Cr, Fe and Co between gases by 0.45 eV on average, or 18% (HSE06 by 0.30 eV). The scale of Ti and Al is set in a metallic crystal, and carries over to other materials less well. On such scales r²SCAN's binding energies of gases were off from measurements by -0.1 to +0.1 eV for Sn, -1.2 to -0.3 eV for Ti, -1.1 to -0.3 eV for Cr, +0.3 to +0.4 eV for Fe and +0.2 to +0.9 eV for Co (at most 0.3%), and no other element was tested. A distance between such a line and another element's has that error too, and shifts between like compounds should be surer. On the molecules by which we chose the PAW files, r²SCAN's shifts differed on average from those of all-electron PySCF, whose whole core relaxes, by 0.09 eV for Ti (3%; 3 molecules; 0.10 eV in the final-state part alone), 0.03 eV for F (3%; 8 molecules; 0.01 eV in the final-state part alone), 0.03 eV for O (2%; 8 molecules; 0.05 eV in the final-state part alone) and 0.15 eV for Al (6%; 6 molecules; 0.09 eV in the final-state part alone). In tests on a few insulators and semiconductors, a line moved by 0.03 eV on average and 0.16 at most with the holes twice as far apart, at the same coverage (21 holes, in PBEsol); by 0.03 eV on average and 0.10 at most with a thicker slab (9 holes, in PBEsol); by 0.01 eV on average and 0.08 at most with a finer k-mesh (15 holes, in PBEsol); by 0.03 eV on average and 0.13 at most with a cutoff of 600 eV and exact projectors (9 holes, in r²SCAN). Between our thin slabs of one compound, the distance of the substrate's own lines from each other varies by up to about 0.4 eV (0.7 in SrTiO₃). No shift of a surface species from a free molecule was checked against measurements, and such a one also has the error of the face's vacuum level. The lines are for this coverage, and include the field of the species in the other cells. In three PBEsol tests outside metals, a quarter of the coverage moved a line by 0.14 to 0.37 eV, or 14 to 27% of the species' change to the vacuum level. A line also depends on its structure: bonds 0.02 Å shorter moved one molecule's Hf 4f by 0.22 eV.", "substrate": {"about": "Its own lines are of a hole on one atom near the clean slab's middle, which is only 4 Å under its outermost atoms, moved by their initial-state shifts to the mean of that element's atoms there.", "binding_energy_eV": {"Al 2p3/2": {"r²SCAN": 77.52, "HSE06": 77.42, "PBEsol": 77.28}, "O 1s": {"r²SCAN": 534.24, "HSE06": 534.16, "PBEsol": 534.34}}, "standard_deviation_of_those_atoms'_levels_in_r²SCAN_eV": {"Al": 0.13, "O": 0.04}, "electronic_permittivity_in_the_slab's_middle_in_r²SCAN": 3.1, "change_of_the_vacuum_level_from_the_clean_face's_in_r²SCAN_eV": 1.15}, "lines": [{"line": "Ti 2p3/2", "atom": "Ti1", "which_is": "Ti in TiF4, bonded to 4 F, and to O of the surface", "atoms_like_it_with_itself": 1, "bond_lengths_ang": {"F": [1.77, 1.77, 1.84, 1.86], "surface O": [1.96]}, "height_over_the_clean_face's_outermost_heavy_atom_ang": 2.2, "binding_energy_eV": {"r²SCAN": null, "HSE06": null, "PBEsol": null}}, {"line": "F 1s", "atom": "F2", "which_is": "F in TiF4, bonded to Ti", "atoms_like_it_with_itself": 2, "bond_lengths_ang": {"Ti": [1.84]}, "hydrogen_bonds": ["accepted from O, 2.02 Å from the H", "accepted from O, 1.83 Å from the H"], "height_over_the_clean_face's_outermost_heavy_atom_ang": 2.2, "binding_energy_eV": {"r²SCAN": 689.1, "HSE06": 689.08, "PBEsol": 689.09}, "shifts": [{"from": "free TiF4's F bonded to Ti", "eV": {"r²SCAN": -3.72, "HSE06": -3.77, "PBEsol": -3.72}, "initial-state_part_in_r²SCAN_eV": -2.53, "final-state_part_in_r²SCAN_eV": -1.19}], "in_r²SCAN": {"bader_charge_without_and_with_the_hole_e": [-0.69, 0.01], "species'_gain_of_bader_electrons_with_the_hole": 0.18, "range_of_the_like_atoms'_initial-state_shifts_from_this_one_eV": [0.0, 0.06], "correction_for_the_hole's_images_already_included_eV": 2.45}}, {"line": "F 1s", "atom": "F3", "which_is": "F in TiF4, bonded to Ti", "atoms_like_it_with_itself": 2, "bond_lengths_ang": {"Ti": [1.77]}, "height_over_the_clean_face's_outermost_heavy_atom_ang": 3.0, "binding_energy_eV": {"r²SCAN": 689.48, "HSE06": 689.51, "PBEsol": 689.45}, "shifts": [{"from": "free TiF4's F bonded to Ti", "eV": {"r²SCAN": -3.34, "HSE06": -3.35, "PBEsol": -3.37}, "initial-state_part_in_r²SCAN_eV": -2.12, "final-state_part_in_r²SCAN_eV": -1.22}], "in_r²SCAN": {"bader_charge_without_and_with_the_hole_e": [-0.62, 0.05], "species'_gain_of_bader_electrons_with_the_hole": 0.22, "correction_for_the_hole's_images_already_included_eV": 2.52}}, {"line": "O 1s", "atom": "O4", "which_is": "surface O bonded to H and Al, and to Ti of the species", "atoms_like_it_with_itself": 1, "bond_lengths_ang": {"H": [1.0], "Al": [1.94], "species Ti": [1.96]}, "hydrogen_bonds": ["donated to O, 1.81 Å from the H", "donated to O, 2.14 Å from the H"], "height_over_the_clean_face's_outermost_heavy_atom_ang": 0.2, "binding_energy_eV": {"r²SCAN": 536.59, "HSE06": 536.59, "PBEsol": 536.53}, "shifts": [{"from": "the substrate's own line", "eV": {"r²SCAN": 2.35, "HSE06": 2.43, "PBEsol": 2.19}, "initial-state_part_in_r²SCAN_eV": 2.2, "final-state_part_in_r²SCAN_eV": 0.15}], "in_r²SCAN": {"bader_charge_without_and_with_the_hole_e": [-1.4, -0.89], "correction_for_the_hole's_images_already_included_eV": 2.26}}], "agreement_of_the_functionals": {"shifts_whose_sign_they_agree_on": 3, "shifts_whose_sign_they_disagree_on": 0, "their_mean_span": "0.11 eV, or 3% of the shifts' mean size"}, "clean_face's_top_atoms'_binding_energies_in_r²SCAN_eV": ["O bonded to H and 2 Al, 0.0 Å deep: 535.89", "O bonded to 4 Al, 2.2 Å deep: 534.48"], "structure": {"about": "In Å, with z along the outward normal. The atoms with lines are numbered, and the rest of the species and the slab's nearest atoms follow.", "cell_ang": [[12.576, 0.0, 0.0], [-6.288, 10.891, 0.0], [0.0, 0.0, 20.0]], "atoms": ["Ti1 0.00 0.00 0.00", "F2 1.73 -0.63 0.06", "F3 0.53 1.50 0.79", "O4 0.05 0.05 -1.95", "F -1.74 0.66 0.02", "F -0.57 -1.49 0.77", "H 0.87 0.60 -2.16", "H -2.59 -0.05 -1.35", "H -1.76 1.86 -1.32", "H 2.00 -1.76 -1.35", "Al 0.28 -1.51 -3.10", "H 2.90 0.26 -1.33", "Al -1.61 0.63 -3.48", "H -0.52 -2.86 -1.32", "H 1.04 2.96 -1.30", "O -2.69 -0.35 -2.26", "O 2.68 0.53 -2.23", "O -1.77 2.05 -2.27", "O 1.81 -1.97 -2.27", "O 1.36 -0.51 -4.31", "O -0.86 -2.57 -2.17", "O -1.11 -0.97 -4.29", "O 0.90 2.74 -2.22", "O -0.36 1.73 -4.32", "Al -0.64 3.21 -3.07", "Al 2.98 -0.97 -3.41", "H -3.92 2.26 -2.18", "O 4.33 -1.49 -2.19", "Al 1.16 1.12 -5.19"]}, "run_times": ["the ground state of a slab in VASP, in PBEsol and then r²SCAN and then HSE06, with its answer to a field (159 atoms): 1,253 s on 16 vCPUs (AMD EPYC).", "a core hole of a slab in VASP, in PBEsol and then r²SCAN and then HSE06, 4 runs (159 atoms): 931 to 1,856 s each on 16 vCPUs (AMD EPYC, Intel Xeon)."]}